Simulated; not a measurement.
{"formula": "Ce2Co5B2", "space_group": "P6_3/mmc", "property": "magnetic ground state among collinear orders", "method": {"name": "r²SCAN", "program": "dft", "known_error": "On metals of V to Ni other than oxides and halides in our tests, it told rightly whether a magnet has a net moment or is an antiferromagnet in 82 of 96, made strong magnets' net moments 14% too large on average, and gave moments to 13 of 22 that have no magnetic order. Its competing phases and elements may have used any of our builds. Put on one zero, their energies agreed within 0.13 meV per atom in nine of ten, but about one magnetic run in fifty ended in another state."}, "notes": ["The moments are spins alone, and a site's is that within a sphere whose radius is about 0.4 of its atom's shortest bond.", "A label such as Ce1 counts that element's sites, in the structure's order.", "r²SCAN leaves the 4f electron of trivalent Ce at the Fermi level, which can make an insulator a metal. A partly filled 4f shell has several states in r²SCAN, and a calculation can end in one that is up to 0.1 eV per atom above the lowest.", "Plain r²SCAN's moments in the antiferromagnetic metals that we tested were about right where the measured ones are large, but 1 to 2 μB too high where those are about 2 μB or less. Plain r²SCAN also gives moments, small or large, to many metals that have no magnetic order."], "caution": "Some of these results are doubtful; see the notes after them.", "structure": {"cell": {"a": 5.072, "c": 19.633}, "sites": [["Ce", "4f", "1/3", "2/3", 0.0188], ["Ce", "4f", "1/3", "2/3", 0.1717], ["Co", "2a", 0, 0, 0], ["Co", "6h", 0.8324, 0.6648, 0.25], ["Co", "12k", 0.1629, 0.3258, 0.6063], ["B", "4e", 0, 0, 0.1773], ["B", "4f", "1/3", "2/3", 0.6746]], "relaxed_in": "r²SCAN", "starting_structure": "a calculated one from the Materials Project"}, "values": {"magnetic_order": "antiferromagnetic", "kind_of_order_is_decided_in_this_method": true, "net_moment_μB_per_formula_unit": 0.0, "site_moments_μB": {"Ce1": [0.14, -0.14], "Ce2": [0.1, -0.1], "Co1": [1.02, -1.02], "Co2": [0.42, -0.42, 0.3, -0.3], "Co3": [0.34, -0.34, 0.22, -0.22]}, "list_of_orders": [{"order": "the ground state's order (spins opposed in 2/3 of the Co2–Co2 pairs at 2.52 Å, none at 2.55 Å, 2/3 of the Co1–Co3 pairs at 4.43 Å and 2/3 of the Co1–Co1 pairs at 5.08 Å)", "energy_meV_per_magnetic_atom": -6.8}, {"order": "parallel spins (0.4 μB on Ce)", "energy_meV_per_magnetic_atom": 0}, {"order": "spins opposed in all of the Co1–Co3 pairs at 4.43 Å and 2/3 of the Co1–Co1 pairs at 5.08 Å (0.3 to 0.7 μB on only 3/10 of the Co)", "energy_meV_per_magnetic_atom": 73}]}, "ground_state": {"method": "r²SCAN", "program": "dft", "energy_above_hull_meV_per_atom": 0}, "notes_on_the_results": {"notes": ["By their coarse meshes of k-points, the list's energies can be several meV off.", "Spins are opposed in 2/3 of the Co1–Co1 pairs at 5.07 Å. The spins form alternating (100) layers, 4.4 Å apart.", "This is the lowest state found from 76 collinear starts. The list's distances and energies, per magnetic atom, are from rougher runs with fewer k-points, on the structure relaxed from parallel spins. With the two compared states relaxed and with the full k-points, this state lies 5.5 meV per magnetic atom below parallel spins. The list leaves out further states, from +73 up. The atoms that count as magnetic here are 1/10 of the Co."]}}